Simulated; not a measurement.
{"formula": "C12H14N6Ni", "space_group": "P-1", "property": "spin–orbit splittings at the band edges", "method": {"name": "r²SCAN with spin–orbit coupling", "program": "dft", "known_error": "In our tests on 11 semiconductors with no atom heavier than tellurium, r²SCAN's split-off energies were typically 5% under the measured ones (in Carrier and Wei, arXiv:cond-mat/0403409), while its gaps are usually too narrow, and its spin splittings have had only one test against measurement (Sakano et al., arXiv:1205.3005)."}, "notes": ["The bands, and so the gap, were made self-consistent with spin–orbit coupling, with no atom moved.", "The crystal has an inversion, which with time reversal keeps every level twofold, so no band's spins are split.", "Coordinates of k are in the reciprocal axes of the conventional cell.", "The remaining notes are on the crystal's structure and ground state.", "In a crystal of molecules, the gap in r²SCAN+rVV10 was typically 35 to 45% narrower than by G₀W₀ in our tests."], "structure": {"cell": {"a": 6.146, "b": 7.123, "c": 7.822, "alpha": 72.66, "beta": 89.58, "gamma": 79.39}, "sites": [["Ni", "1a", 0, 0, 0], ["C", "2i", 0.0644, 0.3805, 0.1758], ["C", "2i", 0.1366, 0.4848, 0.8612], ["C", "2i", 0.1328, 0.2539, 0.3646], ["C", "2i", 0.1919, 0.83, 0.1841], ["C", "2i", 0.201, 0.3654, 0.0352], ["C", "2i", 0.2067, 0.9673, 0.8372], ["N", "2i", 0.308, 0.72, 0.3031], ["N", "2i", 0.3351, 0.9446, 0.7316], ["N", "2i", 0.3493, 0.2893, 0.4216], ["H", "2i", 0.01, 0.2867, 0.4581], ["H", "2i", 0.1555, 0.0943, 0.3785], ["H", "2i", 0.2445, 0.4713, 0.7532], ["H", "2i", 0.3581, 0.2607, 0.0608], ["H", "2i", 0.3493, 0.4411, 0.3916], ["H", "2i", 0.3835, 0.2197, 0.5562], ["H", "2i", 0.4769, 0.2224, 0.3581]], "relaxed_in": "r²SCAN+rVV10", "starting_structure": "a measured one from the Crystallography Open Database"}, "values": {"r²SCAN_gap_without_the_coupling_eV": 3.11, "r²SCAN_gap_with_the_coupling_eV": 3.1, "valence_top_at": "zone-boundary point k = (0.5, 0, −0.5)", "conduction_bottom_at": "zone-boundary point k = (0.5, 0, −0.5)", "valence_spin_splitting_meV": 0, "valence_spin_splitting_coefficient_α_eV_Å": 0, "conduction_spin_splitting_meV": 0, "conduction_spin_splitting_coefficient_α_eV_Å": 0}, "ground_state": {"method": "r²SCAN+rVV10", "program": "dft", "energy_above_hull_meV_per_atom": 193, "magnetic_order": "none"}, "notes_on_the_results": {"notes": ["Without the coupling, neither edge is a threefold level that lies clear of the other bands, so no split-off energy is given.", "The remaining notes are on the crystal's structure and ground state.", "Its volume ends 5% smaller than in the measured structure from which it began. The calculation leaves out thermal and zero-point expansion."]}, "run_times": {"this_property": ["r²SCAN single point, 2 runs (33 atoms): 6 s (36 k-points) and 12 s (120 k-points) on 16 vCPUs (AMD EPYC).", "r²SCAN single point with band energies, 3 runs (33 atoms, 36 k-points): from 8 s (bands at 117 k-points) to 9 s (bands at 38 k-points) on 16 vCPUs (AMD EPYC), summing to 25 s.", "r²SCAN+SOC single point with band energies (33 atoms, 36 k-points, with a search for the band edges over many further k-points): 17 s on 16 vCPUs (AMD EPYC).", "Together these used 16 vCPU-minutes."]}}